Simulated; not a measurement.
{"formula": "TiNiRhSn", "space_group": "I-4m2", "property": "optical response and colour of a metal", "method": {"name": "r²SCAN", "program": "dft", "known_error": "In our tests on 21 metals, its reflectance near 633 nm missed the measured one by 4 percentage points in the median, but by 19 to 28 in copper, TiN and AuAl₂, and in an earlier test by 38 in VN."}, "notes": ["The spectrum is that of independent particles, without local fields or spin–orbit coupling. The free electrons' damping isn't calculated, but taken as 0.1 eV. The transitions between bands are smeared by 0.1 eV, and their lifetimes, which would smooth peaks and dips, are left out.", "A reflectance is a flat surface's at normal incidence, and the colour is that of its mirror reflection in daylight. They and ε are means over polarisations. The film is free-standing and has that mean ε, and the sunlight is AM1.5G. The sphere is far smaller than the wavelength, and a value for a range is a mean over photon energy. The dip is the lowest clear local minimum from 390 to 750 nm, and its place is only rough.", "These are the figures of the magnetic order that is given, and can change much with that order. The plasma energy and colour can be far off if the moments are false.", "The lowest plasmon is taken as the first energy at which ε₁ rises through zero with an ε₂ under 2, or under 5 if that zero is sharp. The strongest peak of energy loss can lie far higher. Over 8 eV ε₁ often grazes zero, so the plasmon can be many eV wide, and another zero could have counted. Its energy hasn't been tested against measurement.", "The remaining notes are on the crystal's structure and ground state.", "r²SCAN can give a metal moments that are too large, or that the real one lacks, and can choose the wrong order."], "values": {"unscreened_plasma_energy_of_free_electrons_eV": 1.57, "least_unscreened_plasma_energy_over_polarisations_eV": 1.18, "polarisation_of_plasmon_and_onset": "along c", "lowest_plasmon_eV": 16.89, "interband_onset_eV": null, "reflectance_percent": {"450 nm": 51, "550 nm": 50, "633 nm": 50, "650 nm": 50}, "permittivity_at_633_nm": {"ε1": 11, "ε2": 22}, "dip_in_reflectance": {"wavelength_nm": 660, "reflectance_percent": 50}, "interband_ε2": {"0.5 eV": 23, "0.75 eV": 28, "1 eV": 30, "1.25 eV": 28, "1.5 eV": 31, "2 eV": 22, "3 eV": 22, "5 eV": 8.5}, "colour_CIELAB": {"L*": 76, "a*": 0, "b*": -1, "C*": 1}, "sunlight_absorbed_by_an_opaque_piece_percent": 46, "daylight_through_a_10_nm_film_percent": 20, "width_of_hyperbolic_range_eV": 0.0, "absorption_of_a_small_sphere_in_water_um2_per_um3": {"400 to 700 nm": 9.6, "700 to 1350 nm": 3.5}, "mean_interband_ε2_from_800_to_2500_nm": 29}, "structure": {"cell": {"a": 4.121, "c": 7.038}, "sites": [["Ti", "2a", 0, 0, 0], ["Ni", "2c", 0, 0.5, 0.25], ["Rh", "2d", 0, 0.5, 0.75], ["Sn", "2b", 0, 0, 0.5]], "relaxed_in": "r²SCAN", "starting_structure": "a calculated one from the Alexandria database"}, "ground_state": {"method": "r²SCAN", "program": "dft", "energy_above_hull_meV_per_atom": 68, "magnetic_order": "ferromagnetic"}, "notes_on_the_results": {"notes": ["The free electrons' plasma energy is 1.57 eV (1.2 across c and 2.1 along c). The plasmon is given for light polarised along c, where the crystal conducts best. That polarisation's ε₁ first rises through zero at 0.20 eV, but with an ε₂ of 97 that is too damped to count as a plasmon. The lowest zero that is sharp, or has little loss, is the plasmon at 16.89 eV.", "Up to 8 eV, the mean ε₂ of the transitions between bands has local peaks of 33 at 0.9 eV and 35 at 1.4 eV. For light polarised along c, the ε₂ of the transitions between bands is already over 1 at 0.3 eV, the lowest energy that is looked at, so no onset is given. A clear window, in which it stays under 1 just above the plasmon, is looked for only where the plasmon lies under 5 eV.", "At 633 nm, depending on the polarisation, it reflects 52% across c and 47% along c, a contrast of 5 points.", "The absorption of a small sphere of it in water has no strong, clear peak between 0.5 and 5 eV, but rises to 63 μm² per μm³ by 5 eV. The sphere's plasmon needs ε₁ near −3.5 and a small ε₂.", "From 1.44 eV to 1.72 eV, ε₁ is negative for one polarisation and positive for another, and that is the widest of several such stretches. But to count as hyperbolic it has to be larger in size than ε₂ in both, and no such range is 0.05 eV wide. Within that stretch it comes nearest at 1.52 eV, where ε is 14 + 29i across c and −2.4 + 30i along c."]}, "run_times": {"this_property": ["r²SCAN single point with independent-particle optics (4 atoms, 3,456 k-points, 66 bands, k·p interpolation between the k-points, spin-polarised): 4.8 min on 4 vCPUs (Intel Xeon)."]}}